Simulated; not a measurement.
{"formula": "GaPO4", "space_group": "C222_1", "property": "orbital make-up of the electronic states", "method": {"name": "r²SCAN, with Löwdin's projections of the states", "program": "our DFT code", "known_error": "In our tests on 61 crystals, our DFT code and VASP agreed within 0.05 eV on a centre and 1 point on a share nine times in ten, but another choice of orbitals often changes a share by 10 to 60% of itself, and typically moves a centre by 0.1 eV, or by 0.3 for an early metal's d and 0.7 for a metal's p."}, "notes": ["Our DFT code projects the states on free atoms' orbitals, made orthogonal by Löwdin's method, and our own script averages over energy, so counts and shares are approximate.", "A shell's centre is the mean energy of the middle 80% of its filled states, over all its element's atoms, and its marks are the means around their 10% and 90% points. Its count includes its share of the bonds, so a formally empty shell has one too.", "What a shell has below the lowest energy that is counted, as in the 2s bands of N, O and F, is left out, so its count can be short.", "Energies are from the valence-band top, and states are counted down to −12 eV, or −17 for Ga 4s. A shell may have gaps between its marks, so its centre is a mean and needn't be a level. Weight in a distant band can pull a mark far out, and the centre too.", "The shares of the highest filled and the lowest empty state are means over any states that are degenerate with them. Those within 0.3 eV can differ, since a flatter band nearby can outweigh that state.", "The rest of the states lies in shells that aren't named, such as most elements' outer s, or in no orbital, as between the atoms.", "The remaining notes are on the crystal's structure and ground state.", "A real form can lie above another if it is made at high pressure or temperature. DFT can also misrank two forms, as r²SCAN puts rutile above anatase, and hcp Co above bcc.", "The gap in r²SCAN is typically 20 to 30% too narrow, by our tests."], "caution": "The crystal's structure or ground state is in some doubt; see the notes after the results.", "structure": {"cell": {"a": 6.963, "b": 6.986, "c": 6.887}, "sites": [["Ga", "4a", 0.1842, 0, 0], ["P", "4b", 0, 0.3198, 0.25], ["O", "8c", 0.0272, 0.1984, 0.0664], ["O", "8c", 0.1773, 0.4463, 0.2827]], "relaxed_in": "r²SCAN", "starting_structure": "a measured one from the Crystallography Open Database"}, "values": {"filled_shells": {"Ga 4s": {"electrons_per_atom": 0.5, "centre_eV": -7.12, "lower_mark_eV": -8.7, "upper_mark_eV": -3.4}, "Ga 4p": {"electrons_per_atom": 0.8, "centre_eV": -4.36, "lower_mark_eV": -6.9, "upper_mark_eV": -1.7}, "P 3p": {"electrons_per_atom": 1.0, "centre_eV": -4.77, "lower_mark_eV": -6.5, "upper_mark_eV": -2.3}, "O 2p": {"electrons_per_atom": 5.0, "centre_eV": -2.44, "lower_mark_eV": -6.3, "upper_mark_eV": -0.3}}, "shares_within_0.3_eV_of_the_valence_band_top_percent": {"O 2p": 98, "the rest": 2}, "shares_within_0.3_eV_of_the_conduction_band_bottom_percent": {"Ga 4s": 49, "O 2p": 10, "Ga 4p": 4, "P 3p": 1, "the rest": 37}, "shares_of_the_highest_filled_state_percent": {"O 2p": 99, "the rest": 1}, "shares_of_the_lowest_empty_state_percent": {"Ga 4s": 52, "O 2p": 9, "the rest": 39}}, "ground_state": {"method": "r²SCAN", "program": "our DFT code", "energy_above_hull_meV_per_atom": 8, "magnetic_order": "none"}, "notes_on_the_results": {"notes": ["The remaining notes are on the crystal's structure and ground state.", "The crystal lies 8 meV per atom above another structure of this formula, a measured one (COD 1518035) in space group P3_121."]}, "run_times": {"this_property": ["Our DFT code, r²SCAN single point with density of states (12 atoms, 100 k-points, 968-point k-mesh for the density of states): 18 s on 16 vCPUs (AMD EPYC)."]}}